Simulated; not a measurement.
{"formula": "Mn3O4", "space_group": "I4_1/amd", "property": "the elastic constants, and the bulk, shear and Young's moduli, in HSE06+D3", "method": {"name": "small strains in HSE06, starting from the crystal as relaxed in HSE06+D3", "program": "dft", "run_in": "HSE06+D3", "as_run": ["The DFT code strained the relaxed crystal in HSE06+D3. Its stresses aren't corrected for its coarse k-mesh, since r²SCAN may not hold this insulator's state."], "in_general": "The crystal is relaxed in HSE06, with D3 dispersion if its ground state is in HSE06+D3 or has layers, chains or molecules, and strained slightly along each independent direction, in its magnetic order. Each cell's atoms are relaxed on a coarse k-mesh, and r²SCAN's change of stress on a fine one corrects for that, except in magnetic, correlated or nearly gapless insulators. The moduli are Hill's means at 0 K. The DFT code relaxes the crystal and each strained cell's atoms, and gives the stresses. Our own scripts combine them and fit the constants."}, "notes": ["The DFT code strained the relaxed crystal in HSE06+D3. Its stresses aren't corrected for its coarse k-mesh, since r²SCAN may not hold this insulator's state."], "caution": "Some of these results are doubtful; see the notes after them.", "values": {"bulk_modulus_in_HSE06+D3_in_GPa": 151, "shear_modulus_in_HSE06+D3_in_GPa": 52, "Young's_modulus_in_HSE06+D3_in_GPa": 140}, "structure": {"origin_choice": 2, "cell": {"a": 5.718, "c": 9.407}, "sites": [["Mn", "4a", 0, 0.75, 0.125], ["Mn", "8d", 0, 0, 0.5], ["O", "16h", 0, 0.028, 0.2582]], "relaxed_in": "HSE06+D3", "starting_structure": "a measured one from the Crystallography Open Database"}, "notes_on_the_results": {"notes": ["Elastic constants in GPa (atoms relaxed under strains of about 1%, x along a and y in the plane of a and b, averaged over magnetic domains): C₁₁ = 289, C₁₂ = 87.0, C₁₃ = 113, C₃₃ = 180, C₄₄ = 56.4, C₆₆ = 24.9.", "A polycrystal, by Hill's mean: bulk modulus 151 GPa, shear modulus 52.0 GPa, Young's modulus 140 GPa, Poisson's ratio 0.35."], "on_the_method": {"caveats": ["D3's coefficients change steeply with this crystal's size, which may have given it a false cell, energy, modulus or magnetic order."]}}, "run_times": {"this_calculation": ["HSE06+D3 relaxation in a fixed cell for the elastic constants, 7 runs (14 atoms, 32 k-points, spin-polarised): from 3.6 min (3 steps) to 24 min (8 steps) on 16 vCPUs, summing to 77 min."]}}